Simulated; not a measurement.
{"fragment": "Ni(CO)3", "formula": "NiC3O3", "face": "NiAl(110)", "about": "Part of a network of reactions for the thermal atomic layer deposition of NiAl on itself. The slab was cut from the crystal at rev-vdW-DF2's lattice (a = 2.881 Å), and is 6.2 Å thick, with its lowest 50% of atoms held and Al and Ni outermost. In rev-vdW-DF2 it had the lowest surface energy of 8 endings of 5 low-index faces that aren't polar, each in its smallest cell, at chemical potentials midway between those of the film's equilibria with its two neighbouring solids. In rev-vdW-DF2's tests of this slab with Cl, CO and an adatom, a finer k-mesh than the energies' moved an energy of adsorption by up to 0.02 eV (1.2%), a wider cell (where the site was the same) by 0.01 eV (1.1%), and more held layers by 0.04 eV (2.9%), where the percentages are of those energies' mean size.", "method": "Plane-wave PAW DFT. rev-vdW-DF2 made the structures and vibrations, from starts that learned potentials proposed, and r²SCAN+rVV10, optB88-vdW and RPBE are single points on those structures. optB88-vdW is close kin to rev-vdW-DF2, so their agreement shows little, and RPBE has no dispersion, so it binds large fragments too weakly. A star marks what is adsorbed. Each fragment is alone in its cell on a clean face, where a film that grows is crowded and rough. Energies are electronic, with no zero-point energy unless they say so. The slab is Al32Ni32, with its lowest 32 atoms held, in a cell of 0.94 nm² by 25 Å, with a dipole correction. Its k-mesh is 2×2 shifted for structures and 3×3 for energies, which are extrapolated from a Gaussian smearing of 0.2 eV. Each energy had a search for lower electronic states. rev-vdW-DF2's also tested for a magnet, and the other methods have spin only where it found one. Free molecules and solids were relaxed in rev-vdW-DF2 too, in cells and meshes of their own, and each method has one cutoff for them and the slab. Atoms count as bonded within 1.22 times the sum of their covalent radii plus 0.1 Å, and hollows of different stacking aren't told apart. Wavenumbers are with the slab held still, so by the reduced mass the stretch of a bond to one of its atoms is too low, by up to about half where that atom is much the lighter.", "search": "The learned potential PET-MAD relaxed 112 starts, which were made by docking it at random sites. It then tried 96 changes to the lowest. Another learned potential relaxed 144 more starts. DFT relaxed 5 of the proposed structures.", "known_errors": ["Against 9 binding energies of H, O and small molecules on Ru, Rh and Ir, derived from measurements, the mean absolute error was 0.33 eV (29% of the mean size) in rev-vdW-DF2, 0.49 (43%) in r²SCAN+rVV10, 0.33 (29%) in optB88-vdW and 0.29 (25%) in RPBE. In rev-vdW-DF2, all of them were too strong. RPBE's error is mostly that of NH₃ and two alkanes, which it binds too weakly or not at all. In rev-vdW-DF2, 7 differences between them of over 0.2 eV (0.61 on average) were 25% off, and 100% had the right sign. So rev-vdW-DF2 missed our pass mark (0.2 eV and 25%, with differences under 50% off and 85% right in sign). Trends between faces are barely tested. No measured case had a halogen, a precursor or a large ligand, or was on Mo or a compound.", "In all 26 whole reactions that were checked against tabulated enthalpies (of metal halides, carbonyls and RuO₄), all four methods put the way from the gaseous precursor to the film too far uphill, by a mean 1.6 to 1.9 eV a molecule (47% to 57% of the mean size). Their spread doesn't show this error, and how it's shared among the steps is unknown.", "A random 75 early fragments were searched again, about three times as hard and from another seed. In rev-vdW-DF2 that found a state over 0.1 eV lower (3% of a mean formation energy) in 6 of them, by at most 0.8 eV. The larger ones among them had had about 50 to 65 starts on PET-MAD, where later ones have 112."], "first_starts_that_became_something_else_on_PET-MAD": {"Ni(CO)2* + CO*": 2}, "formation_energy_eV": {"reaction": "Ni(solid) + 3 CH4(g) + 3 H2O(g) → Ni(CO)3* + 9 H2(g)", "rev-vdW-DF2": 4.53, "r²SCAN+rVV10": 5.15, "optB88-vdW": 4.31, "RPBE": 5.53, "range": "1.22 eV, 25% of their mean size (0.84 eV without RPBE)", "signs": "agree"}, "in_rev-vdW-DF2": {"bonded": "Ni to 2 Al and 2 Ni; C to 1 Ni (×2)", "bonds_to_the_slab_Å": {"Ni1–Ni(s)": [2.43, 2.43], "Ni1–Al(s)": [2.48, 2.94], "C2–Ni(s)": [1.85], "C6–Ni(s)": [1.85]}, "own_bonds_Å": {"Ni1–C2": 1.95, "C2–O3": 1.18, "Ni1–C4": 1.79, "C4–O5": 1.15, "Ni1–C6": 1.95, "C6–O7": 1.18}, "bader_charge_e": -0.77, "bader_charges_e": {"Ni1": 0.06, "C2": 0.73, "O3": -1.09, "C4": 0.98, "O5": -1.09, "C6": 0.73, "O7": -1.09}, "work_function_eV": {"clean": 4.89, "with_it": 5.29}, "d_band_centre_of_the_bonded_atoms_when_clean_eV": -1.53, "largest_move_of_a_slab_atom_Å": 0.35, "wavenumbers_cm-1": "38 44 57 64 99 118 164 216 250 328 347 382 385 390 399 438 480 482 1819 1831 2045", "poses_and_their_eV_above_it_on_the_structures_mesh": [["Ni to 2 Al and 2 Ni; C to 1 Ni (×2)", 0.0], ["Ni to 2 Al and 2 Ni; C to 1 Ni", 0.12], ["Ni to 2 Al and 1 Ni; C to 1 Ni", 0.26]], "structure_Å": "Ni1 0.00 0.00 1.78; C2 -1.50 -1.23 1.90; O3 -2.10 -1.66 2.81; C4 0.78 -0.55 3.28; O5 1.33 -0.94 4.21; C6 0.67 1.82 1.90; O7 0.88 2.53 2.81; Al(s) 1.41 -1.00 0.00; Al(s) -1.92 1.36 0.01; Ni(s) -1.28 -1.15 0.06; Ni(s) 0.66 1.59 0.06"}, "run_times": ["a search for a fragment's poses with the learned potential PET-MAD (71 atoms): 663 s on 16 vCPUs (AMD EPYC).", "relaxations with a learned potential, and not DFT (71 atoms): 35 s on one shared H100.", "rev-vdW-DF2 relaxation of a slab, 6 runs (64 to 71 atoms): 23 to 226 s each on 16 vCPUs (AMD EPYC).", "rev-vdW-DF2 single point on a slab, with a search for lower electronic states, 3 runs (64 to 71 atoms): 12 to 208 s each on 16 vCPUs (AMD EPYC).", "r²SCAN+rVV10 single point on a slab, with a search for lower electronic states, 2 runs (64 to 71 atoms): 68 to 202 s each on 16 vCPUs (AMD EPYC, Intel Xeon).", "optB88-vdW single point on a slab, with a search for lower electronic states, 2 runs (64 to 71 atoms): 25 to 52 s each on 16 vCPUs (AMD EPYC).", "RPBE single point on a slab, with a search for lower electronic states, 2 runs (64 to 71 atoms): 17 to 38 s each on 16 vCPUs (AMD EPYC).", "rev-vdW-DF2 force constants of an adsorbate by finite differences in the DFT code, 2 runs (71 atoms): 205 to 305 s each on 16 vCPUs (AMD EPYC)."]}